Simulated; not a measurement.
{"formula": "BaPt2O6", "space_group": "P-31m", "property": "magnetic ground state among collinear orders", "method": {"name": "r²SCAN", "program": "dft", "known_error": "On oxides and halides that come out as metals without a U in our tests, it told rightly whether a magnet has a net moment or is an antiferromagnet in 25 of 44, and gave moments to 32 of 38 that have no magnetic order. Its competing phases and elements may have used one too. Put on one zero, their energies agreed within 0.13 meV per atom in nine of ten, but about one magnetic run in fifty ended in another state."}, "notes": ["The moments are spins alone, and a site's is that within a sphere whose radius is about 0.4 of its atom's shortest bond.", "The values with spin–orbit coupling rest on a further run, with no atom moved and the spins started along c. All the others leave it out.", "Without a U, r²SCAN can turn an insulating oxide or halide with moments into a metal.", "The magnetic orders were compared without spin–orbit coupling, which is strong on Pt, and can change which is lowest.", "r²SCAN can give a metal moments that are too large, or that the real one lacks, and can choose the wrong order."], "caution": "Some of these results are doubtful; see the notes after them.", "structure": {"cell": {"a": 5.273, "c": 5.731}, "sites": [["Ba", "1a", 0, 0, 0], ["Pt", "2d", "1/3", "2/3", 0.5], ["O", "6k", 0.3779, 0, 0.3107]], "relaxed_in": "r²SCAN", "starting_structure": "a calculated one from the Open Quantum Materials Database"}, "values": {"magnetic_order": "antiferromagnetic", "kind_of_order_is_decided_in_this_method": true, "net_moment_μB_per_formula_unit": 0.0, "site_moments_μB": {"Pt": [0.31, -0.31], "O": [0.17, -0.17]}, "with_spin_orbit": {"sizes_of_spin_moments_μB": {"Pt": 0.28, "O": 0.15}}, "without_it_on_the_same_k_points": {"sizes_of_spin_moments_μB": {"Pt": 0.31, "O": 0.17}}, "list_of_orders": [{"order": "the ground state's order (spins opposed in none of the Pt–Pt pairs at 3.04 Å, all at 5.73 Å and none at 6.09 Å)", "energy_meV_per_magnetic_atom": -6.1}, {"order": "parallel spins", "energy_meV_per_magnetic_atom": 0}, {"order": "spins opposed in 1/3 of the Pt–Pt pairs at 3.04 Å, all at 5.73 Å and 2/3 at 6.09 Å", "energy_meV_per_magnetic_atom": 29}, {"order": "spins opposed in 1/3 of the Pt–Pt pairs at 3.04 Å, none at 5.73 Å and all at 6.09 Å", "energy_meV_per_magnetic_atom": 30}]}, "ground_state": {"method": "r²SCAN", "program": "dft", "energy_above_hull_meV_per_atom": 45}, "notes_on_the_results": {"notes": ["By their coarse meshes of k-points, the list's energies can be several meV off.", "Spins are parallel out to 5.27 Å, and opposed in all of the Pt–Pt pairs at 5.73 Å and in none at 6.09 Å. The spins form alternating (001) layers, 5.7 Å apart.", "This is the lowest state found from ten collinear starts. The list's distances and energies, per Pt, are from rougher runs with fewer k-points, on the structure relaxed from parallel spins. With the full k-points, and relaxed only where that promised a gain, this state lies 6.1 meV per Pt below parallel spins. Relaxing this order promised next to no gain, so its structure is the one to which the parallel start relaxed. The list leaves out further states, from +33 up.", "The Pt ions lie on a symmetry axis and, by a rough count from the net moment, may have their d level partly filled, and no run started from a Jahn–Teller distortion that alternates from ion to ion. So r²SCAN could have missed a gap that needs such a distortion, or an order of the orbitals or charges.", "Spin–orbit coupling takes the ground state's density of states at the Fermi level from 0.08 to 0.40 per eV per atom."]}}